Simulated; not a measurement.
{"formula": "Ca3SiO", "space_group": "Pnma", "property": "phonon spectrum", "method": {"name": "harmonic phonons by finite displacements in r²SCAN", "program": "The DFT code for the forces and phonopy 4.13 for the interpolation, with our own scripts for the force constants and sums", "known_error": "In our tests of r²SCAN on insulators without moments, the highest optical frequency at Γ, without any longitudinal shift, was typically 1.3% from the measured one (91 crystals) and the entropy at 298 K 1.2% (62), with nine in ten within about 6 and 4%, but one soft polar mode was 30% too low."}, "notes": ["The force constants are from frozen waves at 8 distinct wavevectors, on a superlattice that is at least 13 Å across.", "The LO–TO splitting is from Born charges and ε∞ found by perturbation theory with r²SCAN.", "The sums over the modes are given whether or not the crystal survives to each temperature, and leave out anharmonicity and thermal expansion.", "An instability between the calculated wavevectors could be missed, as could a weak one to a uniform strain.", "The Debye temperature is that of a Debye spectrum with the same mean frequency, and can lie far from the usual one, which rests on the sound waves.", "The dispersion's lines are in the reciprocal axes of the conventional cell, and run from Γ up to the wave that doubles the primitive cell. A point with * is interpolated, which is least sure for the lowest branches, and can make a real mode imaginary. At ζ = 0 the longitudinal modes have their shift for that direction.", "Wavevectors q are in the reciprocal axes of the conventional cell."], "caution": "The crystal's structure or ground state is in some doubt; see the notes after the results.", "values": {"has_imaginary_modes": false, "highest_frequency_cm-1": 433, "optical_frequencies_at_gamma_cm-1": [25, 30, 31, 56, 97, 104, 133, 134, 138, 143, 148, 149, 150, 152, 154, 155, 167, 169, 176, 180, 182, 184, 187, 200, 200, 201, 202, 206, 210, 213, 214, 218, 221, 222, 223, 225, 247, 252, 254, 265, 267, 269, 289, 337, 341, 341, 343, 343, 345, 345, 367, 387, 388, 389, 390, 391, 432], "frequencies_at_zone_boundary_cm-1": {"q = (0, 1/2, 0)": [29, 29, 71, 71, 74, 74, 81, 81, 93, 93, 119, 119, 140, 140, 140, 140, 144, 144, 168, 168, 180, 180, 194, 194, 200, 200, 203, 203, 204, 204, 208, 208, 213, 213, 215, 215, 236, 236, 242, 242, 258, 258, 261, 261, 277, 277, 332, 332, 344, 344, 344, 344, 383, 383, 388, 388, 388, 388, 418, 418], "q = (1/2, 0, 1/2)": [37, 37, 96, 96, 100, 100, 132, 132, 142, 142, 142, 142, 150, 150, 150, 150, 150, 150, 152, 152, 180, 180, 181, 181, 188, 188, 192, 192, 200, 200, 205, 205, 214, 214, 218, 218, 222, 222, 250, 250, 251, 251, 254, 254, 290, 290, 336, 336, 342, 342, 344, 344, 345, 345, 386, 386, 387, 387, 433, 433], "q = (0, 1/2, 1/2)": [72, 72, 78, 78, 87, 87, 92, 92, 100, 100, 101, 101, 167, 167, 171, 171, 173, 173, 173, 173, 175, 175, 176, 176, 185, 185, 190, 190, 199, 199, 208, 208, 231, 231, 234, 234, 235, 235, 236, 236, 238, 238, 241, 241, 308, 308, 308, 308, 364, 364, 364, 364, 365, 365, 366, 366, 396, 396, 397, 397], "q = (0, 0, 1/2)": [73, 73, 85, 85, 87, 87, 92, 92, 98, 98, 124, 124, 131, 131, 143, 143, 160, 160, 180, 180, 182, 182, 184, 184, 188, 188, 201, 201, 203, 203, 212, 212, 223, 223, 226, 226, 228, 228, 242, 242, 246, 246, 251, 251, 297, 297, 315, 315, 343, 343, 364, 364, 366, 366, 383, 383, 394, 394, 404, 404], "q = (1/2, 1/2, 0)": [78, 78, 78, 78, 88, 88, 88, 88, 108, 108, 108, 108, 172, 172, 172, 172, 174, 174, 174, 174, 177, 177, 177, 177, 190, 190, 190, 190, 206, 206, 206, 206, 225, 225, 225, 225, 235, 235, 235, 235, 239, 239, 239, 239, 307, 307, 307, 307, 364, 364, 364, 364, 366, 366, 366, 366, 396, 396, 396, 396], "q = (1/2, 0, 0)": [78, 78, 89, 89, 89, 89, 92, 92, 102, 102, 131, 131, 132, 132, 140, 140, 171, 171, 180, 180, 181, 181, 183, 183, 195, 195, 202, 202, 202, 202, 212, 212, 224, 224, 225, 225, 228, 228, 236, 236, 244, 244, 249, 249, 295, 295, 315, 315, 343, 343, 365, 365, 366, 366, 382, 382, 395, 395, 402, 402], "q = (1/2, 1/2, 1/2)": [83, 83, 83, 83, 117, 117, 117, 117, 126, 126, 126, 126, 147, 147, 147, 147, 154, 154, 154, 154, 179, 179, 179, 179, 195, 195, 195, 195, 212, 212, 212, 212, 229, 229, 229, 229, 232, 232, 232, 232, 243, 243, 243, 243, 308, 308, 308, 308, 344, 344, 344, 344, 371, 371, 371, 371, 406, 406, 406, 406]}, "dispersion_cm-1": {"(ζ, 0, 0)": {"ζ = 0": [0, 0, 0, 25, 30, 31, 56, 97, 104, 133, 134, 138, 143, 148, 149, 150, 152, 154, 159, 169, 176, 180, 182, 184, 185, 200, 200, 201, 202, 206, 210, 213, 213, 214, 218, 221, 222, 225, 235, 247, 252, 254, 267, 269, 269, 289, 337, 341, 341, 343, 345, 345, 367, 381, 387, 389, 390, 390, 391, 432], "ζ = 1/4*": [43, 52, 55, 59, 63, 68, 86, 98, 117, 126, 128, 133, 138, 138, 142, 146, 146, 148, 174, 174, 178, 184, 185, 186, 194, 199, 205, 205, 206, 210, 211, 213, 214, 214, 219, 221, 225, 228, 238, 243, 244, 245, 262, 263, 276, 291, 320, 342, 342, 347, 349, 351, 361, 381, 384, 388, 392, 392, 397, 418], "ζ = 1/2": [78, 78, 89, 89, 89, 89, 92, 92, 102, 102, 131, 131, 132, 132, 140, 140, 171, 171, 180, 180, 181, 181, 183, 183, 195, 195, 202, 202, 202, 202, 212, 212, 224, 224, 225, 225, 228, 228, 236, 236, 244, 244, 249, 249, 295, 295, 315, 315, 343, 343, 365, 365, 366, 366, 382, 382, 395, 395, 402, 402]}, "(0, ζ, 0)": {"ζ = 0": [0, 0, 0, 25, 30, 31, 56, 97, 104, 133, 134, 138, 143, 148, 149, 150, 152, 154, 155, 167, 169, 180, 182, 184, 187, 200, 200, 201, 202, 206, 210, 213, 214, 218, 221, 222, 223, 225, 231, 247, 252, 254, 265, 269, 271, 289, 337, 341, 343, 343, 345, 345, 367, 379, 387, 388, 389, 390, 394, 432], "ζ = 1/4*": [27, 30, 38, 42, 46, 63, 67, 91, 97, 116, 122, 135, 136, 143, 144, 145, 147, 162, 166, 169, 176, 181, 183, 185, 188, 200, 200, 201, 204, 206, 209, 213, 216, 216, 217, 219, 226, 234, 237, 249, 251, 255, 263, 267, 272, 285, 325, 343, 343, 344, 344, 354, 363, 386, 387, 388, 389, 391, 399, 430], "ζ = 1/2": [29, 29, 71, 71, 74, 74, 81, 81, 93, 93, 119, 119, 140, 140, 140, 140, 144, 144, 168, 168, 180, 180, 194, 194, 200, 200, 203, 203, 204, 204, 208, 208, 213, 213, 215, 215, 236, 236, 242, 242, 258, 258, 261, 261, 277, 277, 332, 332, 344, 344, 344, 344, 383, 383, 388, 388, 388, 388, 418, 418]}, "(0, 0, ζ)": {"ζ = 0": [0, 0, 0, 25, 30, 31, 56, 97, 104, 133, 134, 138, 145, 148, 149, 150, 152, 154, 155, 167, 169, 176, 182, 184, 187, 200, 200, 200, 201, 202, 206, 213, 214, 218, 221, 222, 223, 225, 240, 247, 252, 254, 265, 267, 275, 289, 337, 341, 341, 343, 345, 345, 367, 379, 387, 388, 390, 391, 393, 432], "ζ = 1/4*": [42, 54, 54, 57, 61, 63, 85, 103, 113, 120, 122, 129, 131, 139, 139, 149, 149, 150, 171, 174, 175, 176, 183, 185, 190, 198, 203, 204, 206, 210, 214, 215, 216, 219, 220, 221, 226, 227, 241, 243, 246, 248, 259, 263, 280, 291, 321, 341, 342, 348, 349, 351, 361, 379, 383, 385, 393, 396, 398, 418], "ζ = 1/2": [73, 73, 85, 85, 87, 87, 92, 92, 98, 98, 124, 124, 131, 131, 143, 143, 160, 160, 180, 180, 182, 182, 184, 184, 188, 188, 201, 201, 203, 203, 212, 212, 223, 223, 226, 226, 228, 228, 242, 242, 246, 246, 251, 251, 297, 297, 315, 315, 343, 343, 364, 364, 366, 366, 383, 383, 394, 394, 404, 404]}}, "density_of_states": {"bin_width_cm-1": 25, "percent_of_modes": [0, 1, 3, 7, 7, 7, 7, 12, 13, 12, 3, 3, 3, 5, 6, 7, 3, 0]}, "mean_frequency_cm-1": 221, "mean_frequency_by_element_cm-1": {"Ca": 184, "Si": 197, "O": 354}, "debye_temperature_of_the_mean_frequency_K": 424, "widest_gap_cm-1": 0, "zero_point_energy_meV_per_atom": 41.1, "vibrational_free_energy_meV_per_atom": {"50 K": 41, "100 K": 38, "200 K": 24, "298 K": 0, "600 K": -114, "1000 K": -325}, "vibrational_entropy_J_per_K_mol_atoms": {"50 K": 2.0, "100 K": 7.7, "200 K": 19.1, "298 K": 27.6, "600 K": 44.0, "1000 K": 56.5}, "isochoric_heat_capacity_J_per_K_mol_atoms": {"50 K": 4.6, "100 K": 12.4, "200 K": 19.9, "298 K": 22.4, "600 K": 24.3, "1000 K": 24.7}, "isochoric_specific_heat_at_298_K_J_per_g_K": 0.682, "mean_on_site_force_constant_N_per_m": {"Ca": 96, "Si": 67, "O": 122}, "rms_displacement_along_one_axis_at_298_K_Å": {"Ca": 0.11, "Si": 0.095, "O": 0.08}, "rms_displacement_along_one_axis_at_0_K_Å": {"Ca": 0.054, "Si": 0.057, "O": 0.057}, "rms_displacement_by_axis_at_298_K_Å": {"Ca": {"a": 0.112, "b": 0.109, "c": 0.108}, "Si": {"a": 0.096, "b": 0.095, "c": 0.095}, "O": {"a": 0.08, "b": 0.08, "c": 0.08}}}, "structure": {"cell": {"a": 6.638, "b": 9.396, "c": 6.656}, "sites": [["Ca", "4c", -0.0016, 0.25, 0.035], ["Ca", "8d", 0.2366, 0.5177, 0.2634], ["Si", "4c", 0.0055, 0.25, 0.5009], ["O", "4a", 0, 0, 0]], "relaxed_in": "r²SCAN", "starting_structure": "a measured one from the Crystallography Open Database"}, "ground_state": {"method": "r²SCAN", "program": "dft", "energy_above_hull_meV_per_atom": 0, "magnetic_order": "none"}, "notes_on_the_results": {"notes": ["The optical frequencies at Γ are without the shift of the longitudinal modes, which takes none above the highest.", "The zone's boundary is listed only where a wave doubles the cell. The softest mode there has 97% of its kinetic energy on Ca. Ca moves furthest.", "The spectrum has no gap wider than 6 cm⁻¹.", "The remaining notes are on the crystal's structure and ground state.", "In r²SCAN, a gap as narrow as this crystal's is often half the real one, or less."]}, "run_times": {"this_property": ["r²SCAN single point, 81 runs: from 15 s (20 atoms, 192 k-points) to 1.8 min (40 atoms, 96 k-points) on 16 vCPUs (AMD EPYC), summing to 1.7 h.", "r²SCAN DFPT permittivity and Born charges with their ground state (20 atoms, 96 k-points, 968-point k-mesh for the density and further k-points of its own for the field's response): 5.1 min on 16 vCPUs (AMD EPYC).", "phonopy, phonon spectrum and thermal properties from given force constants (20 atoms): 5 s on 4 vCPUs (Intel Xeon).", "phonopy, phonon density of states from given force constants (20 atoms): 2 s on 4 vCPUs (AMD EPYC).", "phonopy, phonon dispersion from given force constants (20 atoms): 2 s on 4 vCPUs (AMD EPYC).", "Together these used 29 vCPU-hours."]}}